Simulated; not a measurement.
{"formula": "Ba6PdPt2Ag", "space_group": "R3", "property": "electric field gradients and quadrupole couplings", "method": {"name": "r²SCAN", "program": "dft", "known_error": "In our tests on 74 crystals, 83 quadrupole couplings of various elements lay typically 10% from the measured ones, and within 25% four times in five, though small ones can be far off."}, "notes": ["Spin–orbit coupling is left out, which can move the gradients at and beside Pt. In our tests it moved some heavy elements' by next to nothing, and Bi's in Bi₂Se₃ by over half."], "caution": "Some of these results are doubtful; see the notes after them.", "structure": {"cell": {"a": 7.972, "c": 22.413}, "sites": [["Ba", "9b", 0.0025, 0.348, 0], ["Ba", "9b", 0.0116, 0.6352, 0.504], ["Pd", "3a", 0, 0, 0.928], ["Pt", "3a", 0, 0, 0.2513], ["Pt", "3a", 0, 0, 0.7463], ["Ag", "3a", 0, 0, 0.4322]], "relaxed_in": "r²SCAN", "starting_structure": "a calculated one from the Alexandria database"}, "values": {"sites": null}, "ground_state": {"method": "r²SCAN", "program": "dft", "energy_above_hull_meV_per_atom": 62, "magnetic_order": "none"}, "notes_on_the_results": {"notes": ["The gradients are for atoms at rest. Vzz is the tensor's principal value of largest size, in 10²¹ V/m², and η its asymmetry. A site's number counts its element's sites in the structure's order. None is given as a value, since a gradient at Pt didn't settle.", "At Pt1, Vzz = −3.71 along c and η = 0. A coarser mesh of k-points changes it by 5%.", "The gradient at Pt2 didn't settle, since its Vzz of about −0.21 changes by 0.15 on a coarser mesh of k-points.", "By Löwdin's projections, Pt1's d orbitals hold 9.22 electrons, and dxy + dx²−y² − (dxz + dyz)/2 − dz² is +0.01, with z along the axis of Vzz. These counts move charge from anions to cations, so they compare only between sites with like neighbours, and to about 0.03 electron. A positive imbalance makes Vzz more positive, but uneven p orbitals, which aren't counted, often outweigh it.", "Vzz at other sites: Ba1 +6.53 (with η = 0.90, so of unsure sign), Ba2 −6.08 (with η = 0.86, so of unsure sign), Pd −1.61, Ag −2.31.", "At another element's site that isn't called unsure, a coarser mesh of k-points may change the gradient by up to a quarter, or by 0.04 × 10²¹ V/m² where it is small."]}, "run_times": {"this_property": ["r²SCAN single point with electric field gradients, 2 runs (10 atoms, 800 eV cutoff): 87 s (448 k-points) and 3.6 min (11×11×11 k-mesh) on 16 vCPUs (AMD EPYC).", "r²SCAN single point (10 atoms, 245 k-points): 23 s on 16 vCPUs (AMD EPYC).", "Together these used 87 vCPU-minutes."]}}